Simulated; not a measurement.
{"formula": "CaZr(SO4)3", "space_group": "R3c", "property": "point defect", "of": {"defect": "Ca vacancy"}, "method": {"name": "r²SCAN supercell at one k-point, searched from several starting structures in PBEsol, corrected for its size, and set against HSE06's band edges", "program": "VASP 6.6.1, with our DFT code for the band edges and the permittivity, and pydefect 0.10.1 for the correction", "known_error": "This sort of defect wasn't checked systematically, but donors' levels deeper than 0.1 eV were 0.4 eV from measured ones on average, and anion vacancies' 0.6 eV, and localised holes were up to 0.8 eV too deep; formation energies were 0.5 eV off for Schottky and Frenkel pairs, nearly all in halides, and a like calculation of neutral oxygen vacancies was 0.8 eV off."}, "notes": ["Charges from +2 to −2 were calculated, in a supercell of 102 atoms whose images lie 9.4 Å apart. There, at one mean-value k-point, away from Γ, VASP relaxed 32 defect structures with PBEsol, and then, with r²SCAN, the best at each charge that the defect held. A relaxation stops, often at its first step in the second functional, once it is predicted to gain under 4 meV more in the first or 8 meV in the second, and that gain is counted. One that runs out of steps may have up to 50 meV left. The size correction (after Kumagai and Oba) uses a static permittivity of 7.2 to 7.4 by axis.", "The remaining notes are on the crystal's structure and ground state.", "The gap in r²SCAN is typically 20 to 30% too narrow, by our tests."], "caution": "Some of these results are doubtful; see the notes after them.", "values": {"host_band_gap_eV": 5.9, "stable_charges": null, "transition_levels": [{"charges": "+2/+1", "above_valence_band_eV": null, "below_conduction_band_eV": null}, {"charges": "+1/-1", "above_valence_band_eV": null, "below_conduction_band_eV": null}, {"charges": "-1/-2", "above_valence_band_eV": 2.81, "below_conduction_band_eV": 3.09, "kind": "hole localised at the defect"}], "formation_energy_with_fermi_level_at_valence_band_top_eV": {"+2": 2.98, "+1": null, "0": 4.44, "-1": 4.99, "-2": 7.8}, "formation_energy_with_fermi_level_in_mid_gap_eV": 1.9, "growth_for_these_energies": {"favours_the_defect": "most", "chemical_potentials_from_elements_at_0_K_eV": {"Ca": -8.4}, "in_equilibrium_with": ["O₂ gas at 1000 K and 1 bar", "solid CaSO₄ from the Materials Project", "solid CaS₂O₇ (structure by analogy)"]}, "opposite_growth": {"chemical_potentials_from_elements_at_0_K_eV": {"Ca": -6.84}, "in_equilibrium_with": ["elemental S", "solid CaSO₄ from the Materials Project", "solid Zr(SO₄)₂ from the Materials Project", "solid ZrO₂ from the Materials Project"], "adds_to_formation_energy_eV": 1.55}, "unpaired_electrons": {"+2": 0, "-1": 1, "-2": 0}, "capture_of_a_carrier": {"charge_before": -1, "captures": "electron", "zero_phonon_line_eV": 3.09, "relaxation_energy_eV": 1.67, "mean_phonon_energy_meV": 96, "huang_rhys_factor": 17.4, "classical_barrier_to_nonradiative_capture_eV": 0.3, "emission_peak_if_radiative_eV": 1.42, "emission_width_at_300_K_eV": 0.97}}, "structure": {"cell": {"a": 8.993, "c": 23.618}, "sites": [["Ca", "6a", 0, 0, -0.0044], ["Zr", "6a", 0, 0, 0.2075], ["S", "18b", 0.0682, 0.3731, 0.2728], ["O", "18b", 0.0283, 0.2073, 0.5582], ["O", "18b", 0.0747, 0.2132, 0.2585], ["O", "18b", 0.0958, 0.4373, 0.6237], ["O", "18b", 0.1906, 0.4527, 0.3218]], "relaxed_in": "r²SCAN", "starting_structure": "a calculated one from the Materials Project"}, "ground_state": {"method": "r²SCAN", "program": "our DFT code", "energy_above_hull_meV_per_atom": 2, "magnetic_order": "none"}, "notes_on_the_results": {"notes": ["Aligned by the mean electrostatic potential, HSE06's valence-band top lies 0.84 eV below r²SCAN's, and its conduction-band bottom 0.36 eV above r²SCAN's, whose gap is 4.70 eV with the supercell's settings. Unless it is said below, a deep level stays put while those edges move, so its depth changes by that edge's shift.", "The level (+1/−1) isn't settled: at a charge of +1, its electron might trap itself in so polar a crystal, and no distortion that would trap it was calculated. Whatever that state's energy, the charges +2 and 0 cross 0.73 eV above the valence-band top and 5.17 eV below the conduction-band bottom. At the level (−1/−2) the hole is localised on a single O (one with 1 S neighbour). Its energy is taken from the orbital that it empties, in the distorted cell with that orbital filled, since r²SCAN would spread it out, and moves with the valence-band top from r²SCAN to HSE06.", "At a charge of −2, its 6 nearest O (at first 2.29 Å away) move by under 0.05 Å on average. At a charge of +2, one O atom nearby moves 2.2 Å towards the site, and then has 1 S at 1.40 Å, while 3 other O atoms move 1.4 to 2.1 Å, and 4 atoms have between them formed 2 O–O bonds of 1.50 Å. At a charge of −1 the defect has the localised hole. 67% of its orbital is on one O, with 25% on another O nearby. The first O's bond to S, of 1.41 Å, lengthens by 0.09 Å.", "These energies put the crystal 2 meV per atom above its competing phases of other formulas, which is within the functional's error, so it is taken as level with them, which narrows the chemical potentials' range or fixes them.", "At a charge of −1 the defect can capture an electron from the conduction-band bottom, which frees 3.09 eV. The atoms then move, by 3.1 amu^½ Å in mass-weighted distance, and give 1.67 eV to phonons, so the emission peaks at 1.42 eV. Of that relaxation, 0.42 eV is the correction for the cell's size, mostly for the ions' polarisation beyond it. The motion and its forces are only those within the cell. By the forces that set off that motion, the phonons' mean energy is 96 meV, and so the Huang–Rhys factor is 17. That makes the band 0.94 eV wide at half its height in the cold, and 0.97 eV at 300 K. The two states' parabolas cross 0.30 eV up, which is the classical barrier to capture without light. Any error in HSE06's gap passes into these energies. Stiff modes rule the phonons' mean energy, so the Huang–Rhys factor is a lower bound. The electron is taken from its band's edge, though by this method it first traps itself in this crystal, by 1.07 eV, which would lower the zero-phonon line by as much. In our tests in GaN, this method's emission peaks were 0.15 to 0.9 eV too low.", "At a charge of +2 and 0 at least one starting structure didn't settle, or rearranged the whole cell, and is left out. At a charge of 0 or above, the vacancy's holes can bond the anions around it in many ways. So further starting structures brought those anions together, or moved one towards the empty site. The most promising new structures, if any, were also relaxed in r²SCAN, and count where it finds them clearly lower. A still lower one isn't ruled out.", "These further numbers aren't settled. A state at a charge of +1 isn't counted, since this method can't put a further, loosely held hole on the same footing as the trapped first one. If it is counted, then by r²SCAN's own states, at +2, +1, 0, −1 and −2, without the trapped one, (+2/+1) lies 0.47 eV above the valence-band top, and (+1/0) lies 0.99 eV above the valence-band top.", "There is only a bound on the energy at a charge of +1, so the levels on either side aren't settled. By this method a hole also traps itself in the perfect crystal, by 1.27 eV, so no more than the rest of its depth binds it to the defect.", "These numbers aren't settled, and are only for information. The charges that came out stable are +2, −1 and −2. With the Fermi level at the valence-band top, the formation energy came out at 8.63 eV or less at a charge of +1. A bound isn't a run's energy, but that of the next charge with a weakly bound carrier added. Counted from the valence-band top, the runs put the level (+2/−1) at 0.67 eV.", "O₂ is taken as no richer than at 1000 K and 1 bar, and all else is at 0 K. With the Fermi level less than 2.00 eV below the conduction-band bottom its energy is below zero, so it would form until it had pushed the Fermi level back.", "Only the nearest neighbours are listed, so longer bonds may be left out. HSE06 often makes so wide a gap too narrow, by a few tenths of an eV or, in the widest, by over 2 eV, so levels may lie further from one edge or both than is given, and one just inside the true gap may be missed. The edges' error also passes into the formation energies of charged states, and of those with a shallow or localised carrier."]}, "run_times": {"this_property": ["Our DFT code, r²SCAN single point (34 atoms, 16 k-points): 9 s on 4 vCPUs (AMD EPYC).", "Our DFT code, HSE06 single point (34 atoms, 16 k-points): 2.1 min on 16 vCPUs (Intel Xeon).", "Our DFT code, r²SCAN single point with band energies (34 atoms, 50 k-points, bands at 4 k-points): 22 s on 16 vCPUs (Intel Xeon).", "Our DFT code, r²SCAN DFPT Γ-point phonons, permittivity and Born charges with their ground state (34 atoms, 16 k-points, further k-points of its own for the field's response): 83 s on 16 vCPUs (AMD EPYC).", "pydefect, finite-size charge corrections, 31 runs: 2 to 6 s each on 4 vCPUs, summing to 89 s.", "Its runs, timed or not, include those on the perfect crystal, and any on an element, but not those behind its hull of competing phases."]}}